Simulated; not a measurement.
{"formula": "SrZnOSe", "space_group": "Pnma", "property": "effective masses", "method": {"name": "r²SCAN without spin–orbit coupling or phonons, as the bare bands' conductivity masses, averaged over each edge's carriers at 300 K", "program": "The DFT code and BoltzTraP2 26.3.1", "known_error": "In our tests against HSE06 with spin–orbit coupling, r²SCAN's mean masses were 8% off for the electrons of 12 semiconductors and 13% off for the holes of nine, which were mostly too light."}, "notes": ["A carrier's mass is the harmonic mean over directions.", "The distance to the next band is the least at one k-point, among the states within 0.1 eV of the edge.", "The remaining notes are on the crystal's structure and ground state.", "The gap in r²SCAN is typically 20 to 30% too narrow, by our tests."], "caution": "The crystal's structure or ground state is in some doubt; see the notes after the results.", "values": {"electron_mass_mₑ": 0.25, "electron_masses_by_direction_mₑ": {"along b": 0.2, "along c": 0.26, "along a": 0.33}, "electron_density_of_states_mass_mₑ": 0.25, "effective_density_of_conduction_states_at_300_K_per_cm3": 3.1e+18, "conduction_bottom_at": "Γ", "distance_to_the_next_conduction_band_eV": 1.0, "hole_mass_mₑ": 0.66, "hole_masses_by_direction_mₑ": {"along b": 0.29, "along c": 1.4, "along a": 3.1}, "hole_density_of_states_mass_mₑ": 0.99, "effective_density_of_valence_states_at_300_K_per_cm3": 2.5e+19, "valence_top_at": "Γ", "distance_to_the_next_valence_band_eV": 0.04}, "structure": {"cell": {"a": 6.13, "b": 4.053, "c": 13.537}, "sites": [["Sr", "4c", 0.2424, 0.25, 0.1017], ["Zn", "4c", 0.161, 0.25, 0.8108], ["O", "4c", 0.3392, 0.25, 0.6934], ["Se", "4c", 0.2423, 0.25, 0.413]], "relaxed_in": "r²SCAN", "starting_structure": "a calculated one from the Open Quantum Materials Database"}, "ground_state": {"method": "r²SCAN", "program": "dft", "energy_above_hull_meV_per_atom": 21, "magnetic_order": "none"}, "notes_on_the_results": {"notes": ["The remaining notes are on the crystal's structure and ground state.", "Another structure of this formula, one from OQMD in space group P6_3mc, lies 21 meV per atom below the crystal."]}, "run_times": {"this_property": ["r²SCAN single point with band energies, 6 runs (16 atoms, 30 k-points): from 10 s (bands at 42 k-points) to 39 s (bands at 320 k-points) on 16 vCPUs (AMD EPYC), summing to 2.5 min.", "BoltzTraP2, band interpolation and Boltzmann transport (16 atoms, 6 bands, 593 irreducible k-points): 11 s on 4 vCPUs (AMD EPYC).", "Together these used 40 vCPU-minutes."]}}